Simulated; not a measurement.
{"formula": "La8IrZn2", "space_group": "C2/m", "property": "Mössbauer parameters", "of": {"nucleus": "193Ir"}, "method": {"name": "r²SCAN", "program": "dft", "known_error": "These runs use's own PAW data, which differ from the ground state's."}, "notes": ["Spin–orbit coupling is left out, which can move the gradients at and beside Ir. In our tests it moved some heavy elements' by next to nothing, and Bi's in Bi₂Se₃ by over half.", "Where the asymmetry is near 1, the signs and Vzz's axis say little."], "values": {"sites": {"Ir": {"isomer_shift_mm_per_s": 2.47, "quadrupole_splitting_mm_per_s": 0.77, "Vzz_1e21_V_per_m2": 4.36, "asymmetry": 0.95, "Vzz_axis": "at 14° to its shortest bond (to La)"}}}, "structure": {"cell": {"a": 18.628, "b": 5.313, "c": 6.894, "beta": 100}, "sites": [["La", "4i", 0.0876, 0, 0.4262], ["La", "4i", 0.1561, 0, 0.9483], ["La", "4i", 0.2969, 0, 0.6885], ["La", "4i", 0.4711, 0, 0.2061], ["Ir", "2a", 0, 0, 0], ["Zn", "4i", 0.3033, 0, 0.253]], "relaxed_in": "r²SCAN", "starting_structure": "a calculated one from the Alexandria database"}, "ground_state": {"method": "r²SCAN", "program": "dft", "energy_above_hull_meV_per_atom": 40, "magnetic_order": "none"}, "notes_on_the_results": {"notes": ["The parameters are for atoms at rest. Velocities are for the γ ray of 73 keV. The splitting has the sign of eQVzz, for the ground level's tabulated quadrupole moment Q of +751 mb (Stone, IAEA, INDC(NDS)-0833, 2021).", "By Löwdin's projections in the DFT code, Ir's d orbitals hold 8.05 electrons, and dxy + dx²−y² − (dxz + dyz)/2 − dz² is +0.02, with z along the axis of Vzz. These counts move charge from anions to cations, so they compare only between sites with like neighbours, and to about 0.03 electron. A positive imbalance makes Vzz more positive, but uneven p orbitals, which aren't counted, often outweigh it.", "The isomer shift is against Ir metal, from the density at the nucleus by a straight line that is fitted to the measured shifts of 7 sites. So few sites make the known error itself unsure, and five of them are complex ions, which we calculated in salts of our own choice."]}, "run_times": {"this_property": ["r²SCAN single point with electric field gradients (11 atoms, 576 k-points): 2.4 min on 4 vCPUs (Intel Xeon).", "r²SCAN single point with electric field gradients on a coarser k-mesh as a check (11 atoms, 288 k-points): 2.2 min on 4 vCPUs (Intel Xeon).", "r²SCAN single point (11 atoms, 288 k-points): 23 s on 16 vCPUs (AMD EPYC).", "Together these used 25 vCPU-minutes."]}}